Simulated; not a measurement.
{"formula": "NiSbP", "space_group": "P2_1/c", "property": "Bader charges", "method": {"name": "r²SCAN, with Bader's analysis of the density", "program": "our DFT code", "known_error": "In our tests on over 100 crystals, our DFT code's and VASP's mean charges of an element differed by 0.01 e in the median, and by about 0.3 e at most, in perchlorates, where our DFT code's match a calculation with all the electrons."}, "notes": ["A Bader charge is not an oxidation state: in a salt it's usually smaller, and in an alloy it also counts how the atoms share the space.", "Our own script averages the atoms' charges, and gives any maximum of the density on a bond between two like atoms of a non-metal or metalloid to those atoms.", "Electrons between the atoms, as in an electride, count as an atom's unless the density has a maximum there.", "The values leave out spin–orbit coupling."], "values": {"mean_charges_e": {"Ni": -0.04, "Sb": 0.4, "P": -0.36}, "mean_basin_volumes_Å3": {"Ni": 12.1, "Sb": 21.8, "P": 17.9}}, "structure": {"cell": {"a": 6.036, "b": 5.889, "c": 6.056, "beta": 105.58}, "sites": [["Ni", "4e", 0.2212, 0.0203, 0.2374], ["Sb", "4e", 0.3448, 0.6253, 0.1517], ["P", "4e", 0.1373, 0.1383, 0.8649]], "relaxed_in": "r²SCAN", "starting_structure": "a calculated one from the Alexandria database"}, "ground_state": {"method": "r²SCAN", "program": "our DFT code", "energy_above_hull_meV_per_atom": 71, "magnetic_order": "none"}, "run_times": {"this_property": ["Our DFT code, r²SCAN single point with Bader charges (12 atoms, 448 k-points): 29 s on 16 vCPUs (Intel Xeon)."]}}